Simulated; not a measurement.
{"formula": "K3Ce3HgSe8", "space_group": "C2/m", "property": "relaxed structure and formation energy", "method": {"name": "r²SCAN+rVV10", "program": "dft", "known_error": "On compounds with a large volume per atom in our tests, it missed measured formation enthalpies by 0.06 eV per atom and volumes by 1.7% on average. Its competing phases and elements may have used any of our builds. Put on one zero, their energies agreed within 0.13 meV per atom in nine of ten, but about one magnetic run in fifty ended in another state."}, "notes": ["The values with spin–orbit coupling rest on a further run, with no atom moved and the spins started along c. All the others leave it out.", "The hull is built from a list of measured and predicted phases of these elements, in the same method. Most of those were relaxed by a learned potential and then loosely by DFT, which in a few left the potential's cell as it was.", "The states at the Fermi level are averaged over about 0.1 eV.", "A label such as K1 counts that element's sites, in the structure's order.", "Our list of phases has no other structure of this formula, so none was compared.", "r²SCAN leaves the 4f electron of trivalent Ce at the Fermi level, which can make an insulator a metal. A partly filled 4f shell has several states in r²SCAN, and a calculation can end in one that is up to 0.1 eV per atom above the lowest.", "r²SCAN+rVV10 can give a metal moments that are too large, or that the real one lacks, and can choose the wrong order.", "The moment on Ce is the spin alone, without the orbital moment, which opposes the spin and is usually larger."], "caution": "Some of these results are doubtful; see the notes after them.", "values": {"formation_energy_eV_per_atom": -1.581, "energy_above_hull_meV_per_atom": 85, "cohesive_energy_eV_per_atom": 4.13, "band_gap_eV": 0.0, "states_at_fermi_level_per_eV_per_atom": 0.74, "unenhanced_sommerfeld_coefficient_mJ_per_K2_per_mol_of_atoms": 1.75, "density_g_per_cm3": 4.85, "volume_Å3_per_atom": 31.3, "magnetic_order": "ferromagnetic", "kind_of_order_is_decided_in_this_method": false, "net_moment_μB_per_formula_unit": 1.0, "formation_energy_with_spin_orbit_eV_per_atom": -1.584, "band_gap_with_spin_orbit_eV": 0.0, "states_at_fermi_level_with_spin_orbit_per_eV_per_atom": 0.74, "dimensions_of_bonding": 3, "is_polar": false, "nearest_neighbours_Å": {"Hg–Se": 2.58, "Ce–Se": 2.83, "K–Se": 3.23}, "neighbours": {"K1": "6 Se (2 at 3.23 and 4 at 3.40 Å) [KSe₆ octahedron, angles 79 to 101°]", "K2": "6 Se (2 at 3.29 and 4 at 3.31 Å) [KSe₆ octahedron, angles 78 to 102°]", "Ce1": "6 Se (4 at 2.84 and 2 at 2.89 Å) [CeSe₆ octahedron, angles 86 to 94°]", "Ce2": "6 Se (2 at 2.83, 2 at 2.95 and 2 at 2.98 Å) [CeSe₆ octahedron, angles 84 to 96°]", "Hg": "6 Se (2 at 2.58 and 4 at 3.22 Å, the nearest two 180° apart)", "Se1": "1 Hg at 2.58 Å, 2 Ce at 2.98 Å and 2 K at 3.31 Å", "Se2": "3 Ce (1 at 2.89 and 2 at 2.95 Å) and 3 K (1 at 3.23 and 2 at 3.29 Å)", "Se3": "2 Ce at 2.83 and 2.84 Å (95° apart), 1 Hg at 3.22 Å and 2 K at 3.31 and 3.40 Å"}, "lowest_mixture_of_other_formulas": [{"formula": "KCeSe2", "space_group": "R-3m", "share_of_atoms": 0.587, "formation_energy_eV_per_atom": -2.028, "structure_is_by_analogy": true}, {"formula": "KCe2Se6", "space_group": "Immm", "share_of_atoms": 0.24, "formation_energy_eV_per_atom": -1.58, "structure_is_by_analogy": true}, {"formula": "K2Hg3Se4", "space_group": "Pbcn", "share_of_atoms": 0.12, "formation_energy_eV_per_atom": -0.702, "structure_is_from": "the Materials Project"}, {"formula": "HgSe", "space_group": "P3_221", "share_of_atoms": 0.053, "formation_energy_eV_per_atom": -0.254, "structure_is_from": "the Materials Project"}], "energy_above_that_mixture_meV_per_atom": 85}, "structure": {"cell": {"a": 14.206, "b": 8.776, "c": 8.814, "beta": 121.29}, "sites": [["K", "2a", 0, 0, 0], ["K", "4e", 0.25, 0.25, 0], ["Ce", "2d", 0, 0.5, 0.5], ["Ce", "4f", 0.25, 0.25, 0.5], ["Hg", "2c", 0, 0, 0.5], ["Se", "4i", 0.2126, 0, 0.6921], ["Se", "4i", 0.2617, 0, 0.2874], ["Se", "8j", 0.0187, 0.2794, 0.281]], "relaxed_in": "r²SCAN+rVV10", "before_relaxation": {"source": "a calculated one from the Alexandria database", "space_group": "C2/m", "cell": {"a": 14.346, "b": 8.861, "c": 8.998, "beta": 121.29}, "sites": [["K", "2a", 0, 0, 0], ["K", "4e", 0.25, 0.25, 0], ["Ce", "2d", 0, 0.5, 0.5], ["Ce", "4f", 0.25, 0.25, 0.5], ["Hg", "2c", 0, 0, 0.5], ["Se", "4i", 0.2138, 0, 0.6894], ["Se", "4i", 0.2617, 0, 0.2917], ["Se", "8j", 0.0217, 0.2796, 0.2845]]}}, "notes_on_the_results": {"notes": ["DFT reaches this structure both by itself and after a learned potential has taken the relaxation's first steps. No distortion of lower symmetry was looked for, except any that an order of spins or orbitals brings, so the crystal may be unstable against one.", "Another state ties with parallel spins, which are shown by convention.", "Through its 6 Se, each Ce shares edges with 4 Ce and 2 Hg. Through its 6 Se, Hg shares edges with 6 Ce. That count leaves out K.", "The formation energy is relative to bcc K, fcc Ce, solid Hg and trigonal Se.", "The HgSe in the mixture lies 24 meV per atom below its usual form, which is in space group F-43m (COD 9000047).", "The magnetic order is undecided, since the lowest states are too close to rank with confidence.", "Any gap is under 0.05 eV. Its Fermi level lies less than 0.1 eV below a gap of about 0.4 eV, with 1 hole between them for every 15 atoms."]}, "run_times": {"relaxation_and_ground_state": ["The learned potential PET-MAD, first guess at the structure, which DFT may not use (15 atoms): 14 s on 4 vCPUs (AMD EPYC).", "r²SCAN+rVV10 single point, 17 runs: from 11 s (15 atoms, 72 k-points, light settings) to 2.6 min (30 atoms, 40 k-points, spin-polarised, light settings) on 16 vCPUs (Intel Xeon), summing to 16 min.", "r²SCAN+rVV10 relaxation, 3 runs (spin-polarised): from 32 s (15 atoms, 36 k-points, 5 steps) to 2.2 min (30 atoms, 48 k-points, 2 steps) on 16 vCPUs (Intel Xeon), summing to 4.8 min.", "r²SCAN+rVV10 relaxation (30 atoms, 48 k-points, spin-polarised, 2 steps): 19 min on 32 vCPUs (Intel Xeon).", "r²SCAN+rVV10 single point, 2 runs (30 atoms, 96 k-points, spin-polarised): 22 to 26 min each on 32 vCPUs (Intel Xeon).", "r²SCAN+rVV10 single point with band energies, 2 runs (15 atoms, 192 k-points, spin-polarised): 80 s (bands at 12 k-points) and 2.8 min (bands at 150 k-points) on 16 vCPUs (Intel Xeon).", "r²SCAN+rVV10 single point with density of states (15 atoms, 48 k-points, 384-point k-mesh for the density of states, spin-polarised): 2.1 min on 16 vCPUs (AMD EPYC).", "r²SCAN+rVV10+SOC single point with density of states (15 atoms, 48 k-points, 384-point k-mesh for the density of states): 35 min on 16 vCPUs (Intel Xeon).", "Together these used 53 vCPU-hours."]}}